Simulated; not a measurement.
{"formula": "TiOs", "space_group": "Pm-3m", "property": "relaxed structure and ground state", "method": {"name": "r²SCAN-L", "program": "VASP 6.6.1", "in_general": "The crystal is relaxed with density functional theory in VASP, a plane-wave PAW code, using r²SCAN-L, a meta-GGA functional that takes the density's Laplacian in place of the orbitals' kinetic energy, with spin. DFT starts from a learned potential's guess (PET-MAD or PET-OMat) where that lies near the starting structure, and from the starting structure too where the guess goes far. A few collinear magnetic orders are tried wherever a moment survives, and the relaxation keeps the starting symmetry unless such an order lowers it. All this is at 0 K, for perfectly ordered crystals, without zero-point energy, spin–orbit coupling, a Hubbard U or long-range dispersion forces. VASP gives the energies, forces and stresses, and our own optimiser moves the atoms and the cell, with the stress corrected for the finite cutoff. With moments it converges badly in VASP at these settings. In our tests on 16 small magnets a tenth of its runs failed, and only four crystals had a result after four or more hours on 16 CPUs. Four elements that it doesn't take here converged in it to energies that seem too low by over 0.1 eV per atom, and a compound could do the same.", "caveats": ["In our tests this functional took one or more elements, which it isn't run on, to energies that seem too low by over 0.1 eV per atom. A compound could do the same."]}, "values": {"volume_Å3_per_atom": 14.75, "density_g_per_cm3": 13.41, "formation_energy_eV_per_atom": -0.769, "band_gap_eV": 0.0, "magnetic_order": "none"}, "structure": {"cell": {"a": 3.09}, "sites": [["Ti", "1a", 0, 0, 0], ["Os", "1b", 0.5, 0.5, 0.5]], "relaxed_in": "r²SCAN-L", "starting_structure": "a measured one from the Crystallography Open Database", "before_relaxation": {"space_group": "Pm-3m", "cell": {"a": 3.08}, "sites": [["Ti", "1a", 0, 0, 0], ["Os", "1b", 0.5, 0.5, 0.5]]}}, "measured": ["Measured at an unlisted temperature: a = 3.080 Å (Russian Metallurgy, page 147, 1971; COD 1537945). The relaxed volume is 1.0% larger."], "notes_on_the_results": {"notes": ["Relaxed TiOs: space group Pm-3m, 2 atoms in the primitive cell, 14.75 Å³ per atom, 13.41 g/cm³", "Neighbours: Ti has 8 Os at 2.68 Å and 6 Ti at 3.09 Å. Os has 8 Ti at 2.68 Å and 6 Os at 3.09 Å.", "Formation energy: −0.769 eV per atom, from hcp Ti (space group P6_3/mmc) and hcp Os (space group P6_3/mmc).", "Magnetism: no moments. No lower state came from starting with parallel spins.", "Band gap (r²SCAN-L): none, so it is a metal. Its electrons could fill whole bands, but these overlap the next by at least 1.31 eV. The density of states at the Fermi level, averaged over about 0.1 eV, is 0.19 per eV per atom."]}, "run_times": {"this_calculation": ["VASP, r²SCAN-L single point, 3 runs (2 atoms, light settings): from 32 s (256 k-points, spin-polarised) to 45 s (1,372 k-points, spin-polarised) on 4 vCPUs, summing to 1.9 min.", "The learned potential PET-OMat, finite-difference Hessian to precondition DFT's relaxation, 2 runs (2 atoms): 6 to 8 s each on 4 vCPUs.", "VASP, r²SCAN-L relaxation, 2 runs (2 atoms, 3 steps): 1.8 min (1,458 k-points) and 2.8 min (3,456 k-points) on 4 vCPUs (AMD EPYC).", "VASP, r²SCAN-L single point with band energies (2 atoms, 1,458 k-points, bands at 140 k-points): 58 s on 4 vCPUs (Intel Xeon).", "Together these used 31 vCPU-minutes."]}}